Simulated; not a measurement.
{"formula": "GaAlSbAs", "space_group": "R3m", "property": "band gap", "method": {"name": "HSE06, without phonons or spin–orbit coupling, but for the values that name the coupling", "program": "dft"}, "notes": ["The change that spin–orbit coupling makes to the gap is from HSE06 made self-consistent with it.", "In our tests on 16 gaps under 4 eV, HSE06 with the coupling was 0.2 eV narrower than measured on average, and it can be 1 eV narrower in an ionic crystal."], "caution": "Some of these results are doubtful; see the notes after them.", "structure": {"cell": {"a": 4.178, "c": 20.489}, "sites": [["Ga", "3a", 0, 0, 0], ["Al", "3a", 0, 0, 0.4901], ["Sb", "3a", 0, 0, 0.8712], ["As", "3a", 0, 0, 0.3704]], "relaxed_in": "r²SCAN+rVV10", "starting_structure": "a calculated one from the Alexandria database"}, "values": {"band_gap_eV": 0.22, "gap_type": "direct", "valence_top_at": "Γ", "conduction_bottom_at": "Γ", "least_direct_gap_eV": 0.22, "band_gap_with_spin_orbit_eV": 0.0}, "ground_state": {"method": "r²SCAN+rVV10", "program": "dft", "energy_above_hull_meV_per_atom": 104, "band_gap_eV": 0.0, "band_gap_with_spin_orbit_eV": 0.0, "magnetic_order": "none"}, "notes_on_the_results": {"notes": ["With the coupling, any gap is under 0.05 eV.", "The remaining notes are on the crystal's structure and ground state.", "The ground state's bands, in r²SCAN+rVV10, touch or overlap only slightly, and that functional can close a real gap."], "on_the_method": {"known_error": "In our tests on 27 semiconductors to which it gave under 1 eV, HSE06 missed the measured gap by 0.2 eV on average."}}, "run_times": {"this_property": ["HSE06 single point with band energies, 3 runs (4 atoms, 196 k-points): from 23 s (bands at 3 k-points) to 33 s (bands at 1 k-point) on 16 vCPUs, summing to 83 s.", "HSE06+SOC single point with band energies (4 atoms, 196 k-points, bands at 1 k-point): 2.4 min on 16 vCPUs (AMD EPYC).", "Together these used 60 vCPU-minutes."]}}